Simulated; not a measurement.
{"formula": "LaAu7Ga5", "space_group": "Imm2", "property": "relaxed structure and formation energy", "method": {"name": "r²SCAN", "program": "dft", "known_error": "On alloys and other crystals with few anions or none in our tests, it missed measured formation enthalpies by 0.05 eV per atom and volumes by 1.5% on average. Its competing phases and elements may have used any of our builds. Put on one zero, their energies agreed within 0.13 meV per atom in nine of ten, but about one magnetic run in fifty ended in another state."}, "notes": ["A learned potential took the relaxation's first steps, and DFT finished it. No distortion of lower symmetry was looked for, except any that an order of spins or orbitals brings, so the crystal may be unstable against one.", "The values with spin–orbit coupling rest on a further run, with no atom moved. All the others leave it out.", "The hull is built from a list of measured and predicted phases of these elements, in the same method. Most of those were relaxed by a learned potential and then loosely by DFT, which in a few left the potential's cell as it was.", "In our tests the cohesive energies of 22 transition metals missed by 0.4 eV per atom on average, and a compound carries its elements' errors in proportion.", "The states at the Fermi level are averaged over about 0.1 eV.", "A label such as Au1 counts that element's sites, in the structure's order.", "The formation energy is relative to double hcp La, fcc Au and α-Ga.", "Our list of phases has no other structure of this formula, so none was compared."], "structure": {"cell": {"a": 5.52, "b": 9.45, "c": 9.101}, "sites": [["La", "2a", 0, 0, 0], ["Au", "2a", 0, 0, 0.3282], ["Au", "2a", 0, 0, 0.6606], ["Au", "2b", 0, 0.5, 0.2746], ["Au", "4d", 0, 0.3019, 0.5188], ["Au", "4d", 0, 0.3403, 0.9896], ["Ga", "2b", 0, 0.5, 0.742], ["Ga", "8e", 0.2427, 0.257, 0.2561]], "relaxed_in": "r²SCAN", "before_relaxation": {"source": "a calculated one from the Alexandria database", "space_group": "Imm2", "cell": {"a": 5.651, "b": 9.494, "c": 9.182}, "sites": [["La", "2a", 0, 0, 0], ["Au", "2a", 0, 0, 0.3298], ["Au", "2a", 0, 0, 0.6614], ["Au", "2b", 0, 0.5, 0.2794], ["Au", "4d", 0, 0.3006, 0.521], ["Au", "4d", 0, 0.34, 0.9932], ["Ga", "2b", 0, 0.5, 0.742], ["Ga", "8e", 0.2422, 0.2562, 0.2586]]}}, "values": {"formation_energy_eV_per_atom": -0.318, "energy_above_hull_meV_per_atom": 93, "cohesive_energy_eV_per_atom": 3.56, "band_gap_eV": 0.0, "states_at_fermi_level_per_eV_per_atom": 0.24, "unenhanced_sommerfeld_coefficient_mJ_per_K2_per_mol_of_atoms": 0.57, "density_g_per_cm3": 13.05, "volume_Å3_per_atom": 18.26, "magnetic_order": "none", "formation_energy_with_spin_orbit_eV_per_atom": -0.323, "band_gap_with_spin_orbit_eV": 0.0, "states_at_fermi_level_with_spin_orbit_per_eV_per_atom": 0.25, "dimensions_of_bonding": 3, "is_polar": true, "nearest_neighbours_Å": {"Au–Ga": 2.64, "La–Au": 2.99}, "neighbours": {"La": "10 Au at 2.99 to 3.44 Å and 10 Ga (4 at 3.50, 2 at 3.53 and 4 at 3.62 Å)", "Au1": "6 Ga (4 at 2.85 and 2 at 2.87 Å), 1 La at 2.99 Å and 7 Au (1 at 3.03, 2 at 3.34 and 4 at 3.47 Å)", "Au2": "4 Ga at 2.84 Å, 9 Au (5 at 2.95 to 3.13 and 4 at 3.51 Å) and 1 La at 3.09 Å", "Au3": "4 Ga at 2.66 Å, 6 Au (2 at 2.91, 2 at 2.95 and 2 at 3.00 Å) and 2 La at 3.44 Å [distorted icosahedron]", "Au4": "5 Ga (2 at 2.64, 1 at 2.76 and 2 at 2.77 Å), 5 Au at 2.91 to 3.34 Å and 2 La at 3.34 Å", "Au5": "5 Ga (1 at 2.71, 2 at 2.72 and 2 at 2.88 Å), 8 Au (4 at 3.00 to 3.08 and 4 at 3.47 to 3.51 Å) and 1 La at 3.22 Å", "Ga1": "6 Au (2 at 2.71, 2 at 2.76 and 2 at 2.87 Å), 4 Ga at 2.82 Å and 2 La at 3.53 Å [distorted icosahedron]", "Ga2": "7 Au at 2.64 to 2.88 Å, 3 Ga (1 at 2.68, 1 at 2.82 and 1 at 2.84 Å) and 1 La at 3.50 Å"}, "lowest_mixture_of_other_formulas": [{"formula": "AuGa", "space_group": "Pnma", "share_of_atoms": 0.561, "formation_energy_eV_per_atom": -0.219, "structure_is_from": "the Materials Project"}, {"formula": "LaAu3Ga3", "space_group": "Pmmn", "share_of_atoms": 0.243, "formation_energy_eV_per_atom": -0.613, "structure_is_by_analogy": true}, {"formula": "La14Au51", "space_group": "P-6", "share_of_atoms": 0.196, "formation_energy_eV_per_atom": -0.712, "structure_is_from": "the Materials Project"}], "energy_above_that_mixture_meV_per_atom": 93}, "notes_on_the_results": {"notes": ["No lower state came from starting with parallel spins."]}, "run_times": {"relaxation_and_ground_state": ["The learned potential PET-MAD, first guess at the structure, which DFT may not use (13 atoms): 8 s on 4 vCPUs (AMD EPYC).", "r²SCAN single point, 2 runs (13 atoms): 32 s (160 k-points, light settings) and 36 s (45 k-points, spin-polarised) on 4 vCPUs (Intel Xeon).", "r²SCAN single point, 3 runs (13 atoms): from 13 s to 20 s (both of those: 160 k-points, spin-polarised, light settings) on 16 vCPUs (Intel Xeon), summing to 51 s.", "r²SCAN relaxation (13 atoms, 192 k-points, 6 steps): 33 s on 16 vCPUs (Intel Xeon).", "r²SCAN single point with band energies (13 atoms, 180 k-points, bands at 182 k-points): 59 s on 16 vCPUs (Intel Xeon).", "r²SCAN single point with density of states (13 atoms, 108 k-points, 864-point k-mesh for the density of states): 31 s on 16 vCPUs (Intel Xeon).", "r²SCAN+SOC single point with density of states (13 atoms, 108 k-points, 864-point k-mesh for the density of states): 1.9 min on 16 vCPUs (Intel Xeon).", "Together these used 82 vCPU-minutes."]}}